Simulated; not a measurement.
{"formula": "SrRuO3", "space_group": "C222_1", "property": "plasma frequency and Fermi velocity", "method": {"name": "r²SCAN", "program": "The DFT code and BoltzTraP2 26.3.1", "known_error": "In our tests on 28 metals, its plasma frequencies missed the measured ones by 13% in the median and were mostly too high, most of all in the magnets Fe and FeSn, at 1.7 and 2.6 times the measured."}, "notes": ["BoltzTraP2 interpolated the bands from 242 irreducible k-points. The sums over the Fermi surface are at 300 K, without spin–orbit coupling. The plasma frequency is Drude's, unscreened. All electrons are taken to have one mean free path λ, which isn't calculated. Correlations that make electrons heavier are left out.", "These are the figures of the magnetic order that is given, and can change much with that order.", "The remaining notes are on the crystal's structure and ground state.", "Without a U, r²SCAN can turn an insulating oxide or halide with moments into a metal.", "r²SCAN can give a metal moments that are too large, or that the real one lacks, and can choose the wrong order."], "caution": "The crystal's structure or ground state is in some doubt; see the notes after the results.", "values": {"plasma_frequency_eV": 1.65, "rms_fermi_velocity_1e5_m_per_s": 2.01, "resistivity_times_mean_free_path_1e-16_ohm_m2": 38.2, "lowest_plasma_frequency_eV": 1.22, "highest_plasma_frequency_eV": 1.91, "resistivity_times_mean_free_path_along_best_axis_1e-16_ohm_m2": 28.6, "resistivity_times_mean_free_path_along_worst_axis_1e-16_ohm_m2": 72.6}, "measured": ["Measured on SrRuO3 (Pnma): plasma energy 3.41 eV (film, Drude-Lorentz fit to ellipsometry)."], "structure": {"cell": {"a": 5.597, "b": 9.635, "c": 9.388}, "sites": [["Sr", "4a", 0.0328, 0, 0], ["Sr", "4b", 0, 0.3454, 0.25], ["Ru", "8c", 0.0365, 0.3309, 0.8828], ["O", "4a", 0.5765, 0, 0], ["O", "4b", 0, 0.8308, 0.25], ["O", "8c", 0.1731, 0.2492, 0.4723], ["O", "8c", 0.2368, 0.4104, 0.7231]], "relaxed_in": "r²SCAN", "starting_structure": "a calculated one from the Open Quantum Materials Database"}, "ground_state": {"method": "r²SCAN", "program": "dft", "energy_above_hull_meV_per_atom": 27, "magnetic_order": "antiferromagnetic"}, "notes_on_the_results": {"notes": ["The plasma frequency is 1.91 eV along b, 1.74 along a and 1.22 along c, with a root mean square of 1.65.", "The resistivity times λ is 28.6 × 10⁻¹⁶ Ω m² along b, 33.5 along a and 72.6 along c, with a harmonic mean of 38.2.", "The remaining notes are on the crystal's structure and ground state.", "The crystal lies 27 meV per atom above another structure of this formula, one from the Materials Project in space group Pnma.", "The ground state leaves out spin–orbit coupling, which is strong on Ru, and can change or remove the moments, and with them the order and any gap."]}, "run_times": {"this_property": ["r²SCAN single point with band energies, 3 runs (20 atoms, 360 k-points, spin-polarised): from 62 s (bands at 104 k-points) to 93 s (bands at 320 k-points) on 16 vCPUs (AMD EPYC), summing to 4.0 min.", "BoltzTraP2, band interpolation and Boltzmann transport, 2 runs (20 atoms, 10 bands): 3 s (104 irreducible k-points) and 3 s (242 irreducible k-points) on 4 vCPUs (Intel Xeon).", "Together these used 64 vCPU-minutes."]}}